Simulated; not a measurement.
{"formula": "Sr2EuTeO6", "space_group": "P2_1/c", "property": "Mössbauer parameters", "of": {"nucleus": "151Eu"}, "method": {"name": "r²SCAN", "program": "dft", "known_error": "In our tests its isomer shifts missed 26 measured ones by 1.3 mm/s on average, of a range of 14."}, "notes": ["The parameters are for atoms at rest. Velocities are for the γ ray of 21.54 keV. The coupling is eQVzz, for the ground level's tabulated quadrupole moment Q of +903 mb (Stone, IAEA, INDC(NDS)-0833, 2021).", "The isomer shift is against EuF₃, from the density at the nucleus by a straight line that is fitted to the measured shifts of 26 sites. It spreads the shifts of Eu(II) about half as widely again as they are measured. For Eu(III) it has held only in oxides and a fluoride. Beside Cl and Br, r²SCAN left that ion partly divalent, and its shift 4 mm/s too low. We haven't compared this nucleus's calculated couplings with measured ones.", "Spin–orbit coupling is left out, which can move the gradients at and beside Eu and Te. In our tests it moved some heavy elements' by next to nothing, and Bi's in Bi₂Se₃ by over half.", "The gradients are those of the magnetic state, whose order, uneven filling of the orbitals or slight distortion can give a site a gradient or an asymmetry that the structure's symmetry forbids.", "In a metal, Eu that is really trivalent or of intermediate valence can come out too nearly divalent, with a shift that is several mm/s too low.", "Where the asymmetry is near 1, the signs and Vzz's axis say little.", "The remaining notes are on the crystal's structure and ground state.", "r²SCAN can make the volume of a compound of divalent Eu 5% too small.", "r²SCAN can choose the wrong magnetic order in a metal."], "caution": "The crystal's structure or ground state is in some doubt; see the notes after the results.", "structure": {"cell": {"a": 5.876, "b": 6.031, "c": 10.217, "beta": 124.85}, "sites": [["Sr", "4e", 0.2609, 0.0453, 0.7487], ["Eu", "2a", 0, 0, 0], ["Te", "2d", 0.5, 0, 0.5], ["O", "4e", 0.1835, 0.0372, 0.2771], ["O", "4e", 0.2757, 0.6832, 0.0441], ["O", "4e", 0.3793, 0.2335, 0.0563]], "relaxed_in": "r²SCAN", "starting_structure": "a guess, made by putting other elements into another crystal's structure, and relaxing or resizing it with learned potentials"}, "values": {"sites": {"Eu": {"isomer_shift_mm_per_s": -9.3, "quadrupole_coupling_mm_per_s": -4.43, "Vzz_1e21_V_per_m2": -3.52, "asymmetry": 0.87, "Vzz_axis": "at 43° to its shortest bond (to O)"}}}, "ground_state": {"method": "r²SCAN", "program": "dft", "energy_above_hull_meV_per_atom": 62, "magnetic_order": "ferromagnetic", "kind_of_order_is_decided_in_this_method": false}, "notes_on_the_results": {"notes": ["No hyperfine field is given, since in our tests at Eu and Gd its contact part was 3 to 8 times the whole measured field.", "The remaining notes are on the crystal's structure and ground state.", "The magnetic order is undecided, since the lowest states are too close to rank with confidence.", "r²SCAN puts europium's filled 4f states too high, which often closes a gap, and then makes its magnetic order unreliable. In that functional the crystal's electrons nearly fill whole bands, so the real one may well be a semiconductor.", "Spin–orbit coupling takes the ground state's density of states at the Fermi level from 0.10 to 0.03 per eV per atom."]}, "run_times": {"this_property": ["r²SCAN single point with electric field gradients, 2 runs (20 atoms, spin-polarised): 1.9 min (294 k-points) and 3.8 min (640 k-points) on 16 vCPUs (Intel Xeon)."]}}